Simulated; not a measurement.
{"formula": "HfTi2O6", "space_group": "C2/m", "property": "Bader charges", "method": {"name": "r²SCAN, with Bader's analysis of the density", "program": "our DFT code", "known_error": "In our tests on over 100 crystals, our DFT code's and VASP's mean charges of an element differed by 0.01 e in the median, and by about 0.3 e at most, in perchlorates, where our DFT code's match a calculation with all the electrons."}, "notes": ["A Bader charge is not an oxidation state: in a salt it's usually smaller, and in an alloy it also counts how the atoms share the space.", "Our own script averages the atoms' charges, and gives any maximum of the density on a bond between two like atoms of a non-metal or metalloid to those atoms.", "The values leave out spin–orbit coupling.", "The remaining notes are on the crystal's structure and ground state.", "In a wide-gap oxide of Ti, V, Nb, Ta, Mo or W, the gap in r²SCAN is typically 0 to 15% below the measured edge of absorption, by our tests."], "structure": {"cell": {"a": 9.82, "b": 3.623, "c": 6.628, "beta": 118.74}, "sites": [["Hf", "2a", 0, 0, 0], ["Ti", "4i", 0.1775, 0, 0.6224], ["O", "4i", 0.0216, 0, 0.704], ["O", "4i", 0.2775, 0, 0.3984], ["O", "4i", 0.3585, 0, 0.9076]], "relaxed_in": "r²SCAN", "starting_structure": "a calculated one from the Alexandria database"}, "values": {"mean_charges_e": {"Hf": 2.8, "Ti": 2.35, "O": -1.25}, "mean_basin_volumes_Å3": {"Hf": 10.3, "Ti": 6.9, "O": 13.2}}, "ground_state": {"method": "r²SCAN", "program": "our DFT code", "energy_above_hull_meV_per_atom": 62, "magnetic_order": "none"}, "run_times": {"this_property": ["Our DFT code, r²SCAN single point with Bader charges (9 atoms, 400 k-points): 20 s on 4 vCPUs (AMD EPYC)."]}}